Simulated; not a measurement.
{"formula": "Sr3Fe2O5", "space_group": "Cmmm", "property": "refractive index and optical absorption", "method": {"name": "r²SCAN+U by independent particles, moved to HSE06's gap, without excitons, local fields, phonons or spin–orbit coupling", "program": "dft", "known_error": "We have no test on magnets, and in our tests on 54 other crystals with direct gaps over 1.2 eV, it missed the refractive index measured below the gap by 3% on average."}, "notes": ["In a magnet one shift for all transitions is crude, and those within an ion's own shell, which colour many such crystals, are missing.", "The onsets share the error of HSE06's gap. In our tests on 44 magnetic insulators of 3d metals, HSE06 missed the measured gap, mostly an edge of absorption, by 0.7 eV on average, and was usually too wide.", "The remaining notes are on the crystal's structure and ground state.", "A real form can lie above another if it is made at high pressure or temperature. DFT can also misrank two forms, as r²SCAN puts rutile above anatase, and hcp Co above bcc.", "In our tests on oxides, the gap in r²SCAN with a U missed measured ones by 0.5 eV on average, and was about as often too wide as too narrow.", "r²SCAN+U can choose the wrong magnetic order, or give one to a crystal that really has none."], "caution": "The crystal's structure or ground state is in some doubt; see the notes after the results.", "structure": {"cell": {"a": 4.047, "b": 20.872, "c": 3.361}, "sites": [["Sr", "2a", 0, 0, 0], ["Sr", "4i", 0, 0.1878, 0], ["Fe", "4j", 0, 0.4035, 0.5], ["O", "2c", 0.5, 0, 0.5], ["O", "4j", 0, 0.0958, 0.5], ["O", "4j", 0, 0.3083, 0.5]], "relaxed_in": "r²SCAN+U (U = 2.5 eV on Fe)", "starting_structure": "a calculated one from the Materials Project"}, "values": {"refractive_index_at_long_wavelengths": 2.11, "electronic_permittivity": 4.46, "refractive_index_at_589_nm": 2.25, "refractive_index_at_589_nm_by_polarisation": {"along a": 2.13, "along b": 2.11, "along c": 2.49}, "birefringence_at_long_wavelengths": 0.191, "birefringence_at_589_nm": 0.377, "abbe_number": null, "onset_of_direct_absorption_at_1_per_μm_eV": 2.36, "onset_above_band_gap_eV": 0.2, "onset_of_direct_absorption_at_10_per_μm_eV": 3.56, "direct_absorption_at_589_nm_per_μm": 0, "efficiency_of_an_ideal_solar_cell_0.5_μm_thick_by_direct_absorption_percent": 12.9}, "ground_state": {"method": "r²SCAN+U", "program": "dft", "energy_above_hull_meV_per_atom": 88, "magnetic_order": "antiferromagnetic"}, "notes_on_the_results": {"notes": ["Every transition is moved up by 0.52 eV, which makes the least direct gap 2.32 eV, as in HSE06. The band gap in HSE06 is 2.16 eV, and without phonons nothing is absorbed between the two.", "The transition across r²SCAN+U's least direct gap is weak: its Kane energy 2|p|²/m is 0.19 eV, as a mean over polarisations (0.00 along a, 0.00 along b and 0.56 along c). The first transition at that point whose mean Kane energy is 1 eV or more lies 0.40 eV higher.", "Some polarisation reaches 1 per μm at 2.33 eV, and at 3.62 eV all of them do, a spread of 1.29 eV. By axis, it is first reached at 3.62 eV along a, 3.49 eV along b and 2.33 eV along c.", "Up to 9 eV, the mean ε₂, smoothed, has peaks of 1.2 at 2.8 eV, 4.6 at 5.1 eV and 3.6 at 7.7 eV.", "The mean index rises by 0.1438 from 656 to 486 nm, for an Abbe number of 8.7, which doesn't count, since the crystal absorbs at or near those wavelengths.", "Sunlight (AM1.5G) offers 11.3 mA/cm² above the band gap of 2.16 eV, of which a film 500 nm thick on a mirror, with no reflection at its front, absorbs 7.6 by direct transitions. With only the radiative loss of a perfect absorber with that gap, a film's efficiency would be 12.9%.", "The remaining notes are on the crystal's structure and ground state.", "Another structure of this formula, one from the Materials Project in space group Immm, lies 73 meV per atom below the crystal.", "The lowest calculated mixture of competing phases rests on the fitted energy of Fe, with which that metal's compounds are usually off by 0.1 eV for each of its atoms, and seldom by over 0.3. Alloys and other metal-rich compounds of Fe are left out in r²SCAN+U, and one of them might lower the mixture."]}, "run_times": {"this_property": ["HSE06 single point with band energies (20 atoms, 30 k-points, bands at 6 k-points, spin-polarised): 61 s on 16 vCPUs (AMD EPYC).", "r²SCAN+U single point with independent-particle optics, 2 runs (20 atoms, 147 k-points, spin-polarised): 30 s (1 k-point for the optics, 79 empty bands) and 15 min (111 empty bands) on 16 vCPUs (AMD EPYC).", "Together these used 4.4 vCPU-hours."]}}